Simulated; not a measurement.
{"film": "amorphous In–Zn oxide (In:Zn = 1:1)", "defect": "one H in an oxygen vacancy", "method": "Plane-wave PAW DFT in VASP 6.6.1, with the potentials In_d, Ga_d_GW, Zn, O and H, at 450 eV, in a periodic amorphous cell of about 72 metal atoms, made self-consistent at the one k-point (¼, ¼, ¼). Each run begins with a rough one in PBEsol, which in a charged cell gives a BRMIX warning, as it starts from neutral atoms. Every run is a single point at a structure that r²SCAN relaxed in our DFT code, in a cell that a learned potential had quenched. A defect's structure is a minimum from a search about one site. It needn't be the lowest there, nor its charge the stable one. The cell has one defect for about 100 O, and a uniform background cancels any charge. Its O are matched to the perfect film's by the least movement, which also names any vacant site, and a distance from the defect is from the nearest of that site and its H. r²SCAN and LAK are meta-GGAs, and HSE06 is a screened hybrid. A shift is a core electron's binding energy, as XPS sees it, less its element's mean in the perfect cell. An initial-state shift has no hole, and is that of the depth of r²SCAN's 1s level, for the metals too. A shift with the hole comes from the cost in total energy of taking an electron from one atom's O 1s, In 3d, Ga 2p or Zn 2p shell and out of the cell, while the valence electrons relax, without spin, and the atoms and the other core electrons are held. That cost less the 1s level's depth is set against its mean over eight O, or two atoms of that metal, drawn at random from the perfect cell, and the difference is added to the initial-state shift. A defect's cell is aligned with the perfect one on the levels of the half of the atoms that lie furthest from the defect. The atoms described are any hydroxyl's O, the nearest metal to any H on metal and, where electrons are trapped, the nearby metal or pair of metals whose spheres gain most s electrons in r²SCAN. Beside an H, those must also match the metals that hold the electrons in our DFT code. If that leaves no O or no metal, the most changed one is added, which is that within 4 Å whose 1s level the defect moves most, up or down. In, Ga and Zn count as bonded to O within 2.65, 2.35 and 2.5 Å, and to H within 2.45, 2.2 and 2.25, and H to O within 1.3.", "film's_making": "The film is modelled by 7 cubic, periodic and stoichiometric cells of 162 atoms, with no surface and no hydrogen of their own. A learned potential cooled each from a melt, at 10 K/ps from 1,900 to 700 K, at no pressure. 5 more of this film's cells were dropped for beginning to crystallise. r²SCAN relaxed the cells to zero pressure, though a cube keeps a shear stress of about 1 GPa, and aged them: it put a vacancy (neutral, and +2) or a proton at each O, or a hydride beside each metal atom, relaxed, undid that and relaxed again, and kept any form that was over 0.04 eV lower with no O–O or metal–metal bond. A wider search can still find lower ones. A sputtered or ALD film isn't made so, and its structure may differ.", "known_errors": "An initial-state shift can have the wrong sign beside a defect: in our first 450 or so defects, r²SCAN's hole added 0.4 to 1.0 eV at a hydroxyl, and took 0.3 to 1.0 eV from a metal with trapped electrons, 0.2 ± 0.1 from a hydride's metal and 0.1 ± 0.2 from an O beside a vacancy. Beside a charged defect that was alone, with no free carriers, the shifts would be roughly 0.2 eV higher for each positive charge and lower for each negative one, which can be 100% of them, and that isn't added. The few drawn atoms leave the zero of the shifts with a hole unsure by about 0.04 eV, or 8% of a shift of 0.5 eV. In five defects' cells, a cutoff of 600 eV or four k-points moved r²SCAN's shifts by at most 0.01 eV, or 2% of their mean size. Between gases, such shifts were within about 5% of those of PySCF with all electrons, though each metal had only two or three gases. No larger cell was tried, and no second code has repeated a film.", "lab_check": "Against hydroxyls' measured O 1s shifts in eight crystalline hydroxides and oxyhydroxides, r²SCAN's were 14% (0.16 eV) off on average, mostly too small, which passes our bar of 25%. LAK's and HSE06's were 12% off. In amorphous InGaZnO₄, ZnGa₂O₄ and ZnAl₂O₄, seven separations of O 1s from a metal's line, less the same in that metal's own oxide, were 92% (0.23 eV) off in r²SCAN, which misses that bar, though the sources themselves scatter by 0.1 to 0.3 eV. The shifts of metal–metal bonds in GaSe and InSe had the right sign and were 33% too small, but are too few for a test. No shift at a vacancy or a hydride was checked.", "series": "XPS shifts: single H atoms in oxygen vacancies in amorphous In–Zn oxide (In:Zn = 1:1)", "cell": {"name": "cell 1, site 87", "atoms_with_no_defect": "In36 Zn36 O90", "side_Å": 12.82, "film's_density_g/cm³": 6.32}, "charge": "+1", "hydrogen_is": "H on metal", "metals_about_the_vacant_site_in_the_perfect_film": "In2Zn", "atoms_within_4_Å_of_the_defect_or_described_below,_by_their_numbers_in_this_cell,_xyz_in_Å": "the vacant site: -0.03 0.00 -0.05; H 161: 0.00 0.00 0.00; In 25: 1.08 -1.26 0.83; Zn 69: -0.47 1.84 0.02; In 8: -1.77 -0.65 -1.08; O 80: -0.30 -1.18 -2.45; O 149: -1.77 1.62 -1.44; O 127: -1.63 -2.31 0.49; O 93: -1.25 2.02 1.74; O 108: 1.28 2.67 0.02; O 144: 0.60 -0.53 2.85; O 125: 2.80 -0.12 1.24; O 102: 2.28 -2.31 -0.66; Zn 67: 2.91 1.69 0.53; O 104: -3.44 0.11 0.11; Zn 63: 0.84 0.09 -3.40; O 84: 2.43 0.81 -2.58; Zn 46: -3.13 1.27 1.61; O 79: 1.22 -3.19 1.66; In 3: -0.79 0.93 3.63", "atoms": [{"line": "O 1s of atom 149", "is": "the most changed O within 4 Å", "neighbours_(and_how_many_O_each_metal_has)": "Zn at 1.97 Å (3 O), In at 2.24 Å (5 O), In at 2.28 Å (6 O), In at 2.31 Å (5 O)", "from_the_defect_Å": 2.75, "in_the_perfect_film": "Zn at 2.03 Å (4 O), In at 2.17 Å (5 O), In at 2.20 Å (6 O), In at 2.41 Å (6 O)", "moved_from_there_Å": 0.11, "initial-state_shift_in_r²SCAN_eV": 0.42, "of_which_the_change_from_the_perfect_film_eV": 0.4, "shift_with_the_hole_eV": {"r²SCAN": 0.18, "LAK": 0.2, "HSE06": 0.23}}, {"line": "In 3d of atom 25", "is": "the nearest metal to an H on metal", "neighbours": "O at 2.11, 2.11, 2.18 and 2.20 Å; H at 1.86 Å; nearest metal Zn at 3.03 Å", "from_the_defect_Å": 1.86, "in_the_perfect_film": "O at 1.99, 2.10, 2.11, 2.22 and 2.23 Å; nearest metal Zn at 3.03 Å", "moved_from_there_Å": 0.09, "initial-state_shift_in_r²SCAN_eV": 0.48, "of_which_the_change_from_the_perfect_film_eV": 0.73, "shift_with_the_hole_eV": {"r²SCAN": 0.34, "LAK": 0.33, "HSE06": 0.37}}], "other_atoms_within_4_Å": {"columns": "the atom (and its neighbours), its distance from the defect in Å, its initial-state shift in r²SCAN, and the change in that from the perfect film, in eV", "rows": ["Zn 69 (3 O and 1 H, was 4 O) 1.89 0.74 1.13", "In 8 (5 O and 1 H, was 6 O) 2.12 0.54 0.73", "O 80 (In2Zn) 2.69 -0.01 0.39", "O 127 (In2Zn2) 2.86 0.10 0.33", "O 93 (In2Zn2) 2.95 -0.12 0.17", "O 108 (Zn4) 2.96 0.63 0.24", "O 144 (In4) 2.97 0.21 0.17", "O 125 (In3Zn) 3.07 0.17 0.07", "O 102 (In2Zn2) 3.31 -0.08 0.07", "Zn 67 (4 O) 3.41 0.13 0.07", "O 104 (In2Zn2) 3.42 0.31 0.25", "Zn 63 (4 O) 3.46 -0.08 0.10", "O 84 (Zn3) 3.62 -0.30 0.05", "Zn 46 (4 O) 3.73 0.17 0.08", "O 79 (In2Zn2) 3.80 0.14 0.00", "In 3 (6 O) 3.83 -0.23 -0.03"]}, "initial-state_shifts_in_r²SCAN_of_the_cell's_89_O": {"mean_change_from_the_perfect_film_of_the_11_within_4_Å_eV": 0.19, "greatest_eV": {"here": 0.63, "at_the_same_sites_in_the_perfect_film": 0.59}, "number_over_+0.8_eV": {"here": 0, "at_the_same_sites_in_the_perfect_film": 0}}, "rough_addition_to_the_shifts_beside_the_defect_if_it_were_alone,_with_no_background_or_free_carriers,_as_a_point_charge_in_the_film's_calculated_static_permittivity_eV": 0.18, "mean_seconds_for_one_hole_on_16_vCPUs,_with_the_last_two_starting_from_r²SCAN's_orbitals": {"the start in PBEsol": 173, "r²SCAN": 470, "LAK": 460, "HSE06": 1843}, "run_times": ["r²SCAN ground state, with core levels and field gradients, in VASP, 2 runs (162 atoms): 546 to 593 s each on 16 vCPUs (Intel Xeon).", "single points with a core hole in r²SCAN, then LAK, then HSE06, in VASP, 2 runs (162 atoms): 2,853 to 3,043 s each on 16 vCPUs (AMD EPYC, Intel Xeon).", "LAK ground state, with core levels and field gradients, in VASP (162 atoms): 1,088 s on 16 vCPUs (AMD EPYC).", "HSE06 ground state, with core levels and field gradients, in VASP (162 atoms): 2,134 s on 16 vCPUs (Intel Xeon)."]}